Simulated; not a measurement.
{"title": "Infrared bands before and after a step. First ligand exchange, on amorphous SiO₂ with 4.1 OH per nm²: SiMe₂(NMe₂)₂ binds at O–H and loses Me as CH₄", "sort": "first ligand exchange", "process": "Steps of this sort occur in an inhibitor's adsorption for area-selective deposition. These molecules and this surface are one of many combinations that were calculated for comparison, and need not be a working process.", "equation": "O–H* + SiMe₂(NMe₂)₂ → O–SiMe(NMe₂)₂* + CH₄", "notation": "A star marks what is bound to the surface. Me is methyl and NMe₂ is dimethylamido.", "surface": "amorphous SiO₂ with 4.1 OH per nm²", "molecules": ["SiMe₂(NMe₂)₂, bis(dimethylamino)dimethylsilane", "CH₄, methane"], "series": [{"series": "on several surfaces: SiMe₂(NMe₂)₂ binds at X–H and loses Me as CH₄", "what_changes": "the surface", "here": "amorphous SiO₂ with 4.1 OH per nm²"}, {"series": "on amorphous SiO₂ with 4.1 OH per nm²: Si(NMe₂)₂L₂ binds at O–H and loses L as HL", "what_changes": "the ligand L", "here": "Me"}, {"series": "on amorphous SiO₂ with 4.1 OH per nm²: a precursor of Si binds at O–H and loses Me as CH₄", "what_changes": "the rest of the precursor", "here": "SiMe₂(NMe₂)₂"}, {"series": "on amorphous SiO₂ with 4.1 OH per nm²: SiMe₂(NMe₂)₂ binds at O–H and loses L as HL", "what_changes": "which ligand L reacts", "here": "Me"}], "method": {"structures": "The slab was cut from a glass that the learned potential PET-MAD-S 1.6 quenched from the melt, and that r²SCAN+rVV10 relaxed to zero stress. Its lower part is held, and the cut bonds there are capped with H or OH. That potential chose which silanols to condense, and annealed the top, and r²SCAN+rVV10 then chose among several forms. This is one patch of 1.5 nm² of one glass, whose sites differ from each other and from other patches'. It has strained small rings, and hollows about 5 Å deep. A learned potential (or in a few steps a rule) proposed the step's product, and r²SCAN+rVV10 in our DFT code relaxed it and the surface before the step. Lower forms may exist. The periodic cell is 12.05 by 12.04 Å at 91°, with about 10 Å of vacuum along z. For this record each method relaxed all but the 34 held atoms again, in that same cell, by our quasi-Newton optimiser on VASP's forces, to 0.015 eV/Å unless a doubt says otherwise.", "dft": "Plane-wave PAW DFT in VASP 6.6.1, with a cutoff of 520 eV, the Γ point alone, Gaussian smearing of 0.01 eV, a dipole correction, and no spin unless a note says so. A value is r²SCAN+rVV10's unless it names another method.", "vibrations": "Each method's force constants are from central differences of its forces, at ±0.03 Å, or ±0.015 Å for an H on C, N, O, F or another H. Only the atoms whose positions are listed move: the added and the reacting groups, some other groups whose bond to H the step stretches, shortens or turns, and some of the atoms that hold them. The others are held in place, and atoms that a translation of the slab relates share their constants.", "bands": "A band gathers nearby modes with one assignment, and gives their summed intensity and their mean wavenumber, weighted by the intensities of r²SCAN+rVV10's modes. Another method's modes, and those with every moving H replaced by D, are matched by overlap, and left out where that is poor. Modes under 300 cm⁻¹ aren't given, nor the slab's own, nor most that are dark because like groups move out of phase. A band's coupling is the kinetic energy that the held neighbours would have as free masses, as a share of its own. It's stated from 4%, where the band is less sure, and the band is left out from 8%, or from 30% for a ligand's own motion. Some that are given still lie among the slab's own phonons, and would mix with them.", "assignments": "Our code makes the assignments, by each bond's share of the potential energy and the bends' kinetic energies. Shares are rough for bends, and for bonds in a ring or a bridge, so a name with a share under half is unsure too. “On” lists a group's bonded neighbours, and a dash says nothing of a bond's order. Symmetric and antisymmetric compare a bridge's bonds to like atoms, and otherwise the like bonds of the atom that is named first. A skeletal bend changes the directions of the named atom's bonds to heavy atoms. Its share is scaled down above 1100 cm⁻¹, where such motion is mostly recoil. A group is called hydrogen-bonded if its H points towards a C, N, O or F within 2.2 Å, and weakly so within 2.6 Å. Those limits are 2.3 and 2.9 Å for a heavier chalcogen or halogen, and 1.8 and 2.05 Å for a hydride. A force constant is the Cartesian one between the bond's two atoms, along the bond, and not a valence one.", "intensities": "An intensity is the usual double-harmonic one, per mole of cells, for only the named directions of the field. The normal one is from the slope of the whole cell's dipole, so it includes the slab's screening, and is that for a field in the vacuum. That slope is found from the forces in fields of ±0.1 V/Å in PBEsol, and otherwise from the displacements. The in-plane one sums both directions, from PBEsol's Born charges by perturbation theory, with no dipole correction. These are rough on so few k-points, and what their sum misses zero by is taken off the slab's own heavy atoms. No in-plane one is given for a structure with spin, a gap under 0.5 eV or Born charges that failed our checks, where a band that looks weak may be strong for a field along the surface.", "anharmonicity": "“With anharmonicity” is an estimate for stretches of H, which takes each bond as a Morse oscillator whose exponent is from DFT's forces at ±0.06 Å, with one exponent for all of a carbon's H. It's rough for hydrogen-bonded groups."}, "known_errors": ["Against 27 measured bands of groups on oxides and nitrides, mostly as powders or films, r²SCAN+rVV10's wavenumbers (with anharmonicity for stretches of H, and otherwise harmonic) are a median 1.5% off, or 27 cm⁻¹, with 11 too high. 25 are within 6%, and the worst is 9% off. Of 24 differences of 20 cm⁻¹ or more between like bands, 19 have the right sign, and their median error is 60%. 2 more measured bands couldn't be matched with a calculated one. 1 hadn't finished, and couldn't turn the verdict. That missed our marks, which were a median of 2.5%, nine in ten within 6%, four signs in five, and differences to 50%.", "Intensities weren't checked on surfaces. In 21 measured bands of 8 small gases, r²SCAN+rVV10's are a median 18% off, and lie between 0.7 and 1.6 times the measured ones, which are themselves unsure by 10 to 20%.", "On 10 structures, letting one more shell of atoms move moved the bands above 1200 cm⁻¹ by a median of under 0.1% (at most 0.9%), and moved or split the lower ones by a median 0.7% (at most 7.4%). The former's intensities of over 10 km/mol changed by a median of under 1% (at most 87%).", "On 10 structures, a cutoff of 800 eV with finer grids (or on a metal a finer k-mesh and semicore shells) moved the bands above 1200 cm⁻¹ by a median 0.4% (at most 0.9%), and moved or split the lower ones by a median 0.2% (at most 2.1%). The former's intensities of over 10 km/mol changed by a median 3% (at most 25%).", "Wavenumbers are unscaled, and are for this one structure at rest, with its periodic images moving in phase. Overtones, Fermi resonances, line widths, temperature, other conformers and sites, and coupling to groups that are held are all left out."], "before_the_step": {"moving_atoms": "Si₄H₄O₄", "modes_given": "13 of 36", "bands": [{"assignment": "O–H stretch of OH on Si", "at": "O92 O100", "modes": 2, "harmonic_per_cm": {"r²SCAN+rVV10": 3843, "rev-vdW-DF2": 3716, "PBEsol": 3743}, "range_per_cm": [3831, 3861], "by_field_per_cm": {"normal": 3859, "in_plane": 3835}, "with_anharmonicity_per_cm": 3657, "harmonic_with_D_per_cm": 2799, "bond_Å": {"r²SCAN+rVV10": 0.959, "rev-vdW-DF2": 0.97, "PBEsol": 0.97}, "force_constant_eV_per_Å2": 50.8}, {"assignment": "O–H stretch of hydrogen-bonded OH on Si", "at": "O96", "modes": 1, "harmonic_per_cm": {"r²SCAN+rVV10": 3604, "rev-vdW-DF2": 3445, "PBEsol": 3364}, "with_anharmonicity_per_cm": 3388, "harmonic_with_D_per_cm": 2624, "bond_Å": {"r²SCAN+rVV10": 0.972, "rev-vdW-DF2": 0.985, "PBEsol": 0.991}, "force_constant_eV_per_Å2": 44.4, "hydrogen_bond": "1.90 Å from H to O"}, {"assignment": "O–H stretch of hydrogen-bonded OH on Si", "at": "O98", "modes": 1, "harmonic_per_cm": {"r²SCAN+rVV10": 3443, "rev-vdW-DF2": 3288, "PBEsol": 3166}, "with_anharmonicity_per_cm": 3197, "harmonic_with_D_per_cm": 2510, "normal_intensity_km_per_mol": {"r²SCAN+rVV10": 0.1, "rev-vdW-DF2": 0.0, "PBEsol": 0.1}, "bond_Å": {"r²SCAN+rVV10": 0.978, "rev-vdW-DF2": 0.992, "PBEsol": 1.0}, "force_constant_eV_per_Å2": 41.0, "hydrogen_bond": "1.68 Å from H to O"}, {"assignment": "bend of OH on Si", "at": "O96", "modes": 1, "harmonic_per_cm": {"r²SCAN+rVV10": 1142, "rev-vdW-DF2": 1143, "PBEsol": 1176}, "harmonic_with_D_per_cm": 856}, {"assignment": "Si–O stretch of OH on Si", "at": "O98", "share_percent": 46, "mixed_with": "bend of OH on Si (33%); motion of the slab's own bonds (20%)", "modes": 1, "harmonic_per_cm": {"r²SCAN+rVV10": 1063, "rev-vdW-DF2": 1039, "PBEsol": 1057}, "normal_intensity_km_per_mol": {"r²SCAN+rVV10": 1.9, "rev-vdW-DF2": 0.0, "PBEsol": 0.0}, "in_plane_intensity_km_per_mol": {"PBEsol": 41}, "bond_Å": {"r²SCAN+rVV10": 1.596, "rev-vdW-DF2": 1.607, "PBEsol": 1.602}, "force_constant_eV_per_Å2": 32.1}, {"assignment": "Si–O stretch of OH on Si", "at": "O92 O96 O98 O100", "share_percent": 73, "mixed_with": "motion of the slab's own bonds (16%)", "modes": 4, "harmonic_per_cm": {"r²SCAN+rVV10": 964, "rev-vdW-DF2": 935, "PBEsol": 944}, "range_per_cm": [917, 998], "by_field_per_cm": {"normal": 992, "in_plane": 952}, "harmonic_with_D_per_cm": 918, "bond_Å": {"r²SCAN+rVV10": 1.621, "rev-vdW-DF2": 1.635, "PBEsol": 1.632}, "force_constant_eV_per_Å2": 27.8}, {"assignment": "bend of OH on Si", "at": "O100", "share_percent": 59, "mixed_with": "motion of the slab's own bonds (23%); Si–O stretch of OH on Si (16%)", "coupling_percent": 5, "modes": 1, "harmonic_per_cm": {"r²SCAN+rVV10": 870, "rev-vdW-DF2": 851, "PBEsol": 853}}, {"assignment": "bend of OH on Si", "at": "O92", "share_percent": 69, "mixed_with": "motion of the slab's own bonds (19%)", "coupling_percent": 5, "modes": 1, "harmonic_per_cm": {"r²SCAN+rVV10": 832, "rev-vdW-DF2": 818, "PBEsol": 814}}, {"assignment": "torsion of OH on Si", "at": "O96", "coupling_percent": 6, "modes": 1, "harmonic_per_cm": {"r²SCAN+rVV10": 504, "rev-vdW-DF2": 508, "PBEsol": 566}, "harmonic_with_D_per_cm": 365}], "strongest_left_out_for_their_coupling": ["torsion of OH on Si"], "positions_Å": "Si71 10.31 0.70 13.22; Si72 8.24 6.46 13.48; Si74 7.39 1.85 13.63; Si79 11.20 6.60 13.58; O92 11.28 0.95 14.50; H93 11.18 0.40 15.27; O96 8.34 5.11 14.38; H97 9.25 4.93 14.68; O98 7.32 2.75 14.94; H99 7.54 3.70 14.82; O100 11.11 5.31 14.58; H101 11.84 4.69 14.65"}, "after_the_step": {"moving_atoms": "Si₅C₅H₁₈N₂O₄", "modes_given": "59 of 102", "bands": [{"assignment": "O–H stretch of hydrogen-bonded OH on Si", "at": "O96", "modes": 1, "harmonic_per_cm": {"r²SCAN+rVV10": 3458, "rev-vdW-DF2": 3273}, "with_anharmonicity_per_cm": 3220, "harmonic_with_D_per_cm": 2518, "bond_Å": {"r²SCAN+rVV10": 0.98, "rev-vdW-DF2": 0.995}, "force_constant_eV_per_Å2": 40.6, "hydrogen_bond": "1.80 Å from H to O"}, {"assignment": "O–H stretch of hydrogen-bonded OH on Si", "at": "O98", "modes": 1, "harmonic_per_cm": {"r²SCAN+rVV10": 3360, "rev-vdW-DF2": 3189}, "with_anharmonicity_per_cm": 3104, "harmonic_with_D_per_cm": 2451, "normal_intensity_km_per_mol": {"r²SCAN+rVV10": 0.0, "rev-vdW-DF2": 0.1}, "bond_Å": {"r²SCAN+rVV10": 0.982, "rev-vdW-DF2": 0.997}, "force_constant_eV_per_Å2": 39.4, "hydrogen_bond": "1.67 Å from H to O"}, {"assignment": "antisymmetric C–H stretch of CH₃ on N", "at": "C111 C113 C120 C122", "modes": 4, "harmonic_per_cm": {"r²SCAN+rVV10": 3110, "rev-vdW-DF2": 3029}, "range_per_cm": [3091, 3117], "with_anharmonicity_per_cm": 2979, "harmonic_with_D_per_cm": 2303, "normal_intensity_km_per_mol": {"r²SCAN+rVV10": 7.3, "rev-vdW-DF2": 5.0}, "bond_Å": {"r²SCAN+rVV10": 1.092, "rev-vdW-DF2": 1.101}, "force_constant_eV_per_Å2": 30.0}, {"assignment": "antisymmetric C–H stretch of CH₃ on Si", "at": "C107", "modes": 2, "harmonic_per_cm": {"r²SCAN+rVV10": 3102, "rev-vdW-DF2": 3017}, "range_per_cm": [3101, 3108], "with_anharmonicity_per_cm": 2976, "harmonic_with_D_per_cm": 2294, "normal_intensity_km_per_mol": {"r²SCAN+rVV10": 2.0, "rev-vdW-DF2": 2.3}, "bond_Å": {"r²SCAN+rVV10": 1.093, "rev-vdW-DF2": 1.102}, "force_constant_eV_per_Å2": 30.2}, {"assignment": "antisymmetric C–H stretch of CH₃ on N", "at": "C111 C113", "modes": 1, "harmonic_per_cm": {"r²SCAN+rVV10": 3046, "rev-vdW-DF2": 2966}, "with_anharmonicity_per_cm": 2912, "harmonic_with_D_per_cm": 2254, "normal_intensity_km_per_mol": {"r²SCAN+rVV10": 0.8, "rev-vdW-DF2": 0.8}, "bond_Å": {"r²SCAN+rVV10": 1.096, "rev-vdW-DF2": 1.104}, "force_constant_eV_per_Å2": 29.0}, {"assignment": "C–H stretch of CH₃ on N", "at": "C111 C113 C120 C122", "modes": 3, "harmonic_per_cm": {"r²SCAN+rVV10": 3042, "rev-vdW-DF2": 2960}, "range_per_cm": [3041, 3050], "with_anharmonicity_per_cm": 2910, "harmonic_with_D_per_cm": 2244, "normal_intensity_km_per_mol": {"r²SCAN+rVV10": 24, "rev-vdW-DF2": 17}, "bond_Å": {"r²SCAN+rVV10": 1.095, "rev-vdW-DF2": 1.103}, "force_constant_eV_per_Å2": 29.2}, {"assignment": "symmetric C–H stretch of CH₃ on Si", "at": "C107", "modes": 1, "harmonic_per_cm": {"r²SCAN+rVV10": 3020, "rev-vdW-DF2": 2943}, "with_anharmonicity_per_cm": 2893, "harmonic_with_D_per_cm": 2171, "normal_intensity_km_per_mol": {"r²SCAN+rVV10": 0.7, "rev-vdW-DF2": 0.7}, "bond_Å": {"r²SCAN+rVV10": 1.093, "rev-vdW-DF2": 1.102}, "force_constant_eV_per_Å2": 30.2}, {"assignment": "symmetric C–H stretch of CH₃ on N", "at": "C111 C113", "modes": 2, "harmonic_per_cm": {"r²SCAN+rVV10": 2976, "rev-vdW-DF2": 2898}, "range_per_cm": [2971, 2977], "with_anharmonicity_per_cm": 2841, "harmonic_with_D_per_cm": 2145, "normal_intensity_km_per_mol": {"r²SCAN+rVV10": 19, "rev-vdW-DF2": 36}, "bond_Å": {"r²SCAN+rVV10": 1.098, "rev-vdW-DF2": 1.107}, "force_constant_eV_per_Å2": 28.3}, {"assignment": "C–H stretch of CH₃ on N", "at": "C120 C122", "modes": 2, "harmonic_per_cm": {"r²SCAN+rVV10": 2953, "rev-vdW-DF2": 2872}, "range_per_cm": [2931, 2954], "with_anharmonicity_per_cm": 2826, "harmonic_with_D_per_cm": 2131, "normal_intensity_km_per_mol": {"r²SCAN+rVV10": 8.8, "rev-vdW-DF2": 8.3}, "bond_Å": {"r²SCAN+rVV10": 1.102, "rev-vdW-DF2": 1.111}, "force_constant_eV_per_Å2": 27.3}, {"assignment": "O–H stretch of hydrogen-bonded OH on Si", "at": "O100", "modes": 1, "harmonic_per_cm": {"r²SCAN+rVV10": 2836, "rev-vdW-DF2": 2549}, "harmonic_with_D_per_cm": 2084, "bond_Å": {"r²SCAN+rVV10": 1.009, "rev-vdW-DF2": 1.033}, "force_constant_eV_per_Å2": 29.7, "hydrogen_bond": "1.74 Å from H to N"}, {"assignment": "antisymmetric deformation of CH₃ on N", "at": "C111 C113 C120 C122", "mixed_with": "umbrella of CH₃ on N (7%)", "modes": 8, "harmonic_per_cm": {"r²SCAN+rVV10": 1490, "rev-vdW-DF2": 1446}, "range_per_cm": [1467, 1517], "harmonic_with_D_per_cm": 1070, "normal_intensity_km_per_mol": {"r²SCAN+rVV10": 20, "rev-vdW-DF2": 18}}, {"assignment": "antisymmetric deformation of CH₃ on Si", "at": "C107", "modes": 2, "harmonic_per_cm": {"r²SCAN+rVV10": 1442, "rev-vdW-DF2": 1403}, "harmonic_with_D_per_cm": 1040, "normal_intensity_km_per_mol": {"r²SCAN+rVV10": 2.9, "rev-vdW-DF2": 2.6}}, {"assignment": "umbrella of CH₃ on N", "at": "C111 C113 C120 C122", "modes": 4, "harmonic_per_cm": {"r²SCAN+rVV10": 1442, "rev-vdW-DF2": 1402}, "range_per_cm": [1425, 1466], "harmonic_with_D_per_cm": 1081, "normal_intensity_km_per_mol": {"r²SCAN+rVV10": 0.2, "rev-vdW-DF2": 0.9}}, {"assignment": "rock of CH₃ on N", "at": "C120 C122", "share_percent": 48, "mixed_with": "antisymmetric deformation of CH₃ on N (19%); Si–N stretch of N on two C and Si (15%)", "modes": 1, "harmonic_per_cm": {"r²SCAN+rVV10": 1323, "rev-vdW-DF2": 1286}, "normal_intensity_km_per_mol": {"r²SCAN+rVV10": 5.0, "rev-vdW-DF2": 5.5}}, {"assignment": "umbrella of CH₃ on Si", "at": "C107", "share_percent": 80, "modes": 1, "harmonic_per_cm": {"r²SCAN+rVV10": 1277, "rev-vdW-DF2": 1249}, "harmonic_with_D_per_cm": 1016, "normal_intensity_km_per_mol": {"r²SCAN+rVV10": 14, "rev-vdW-DF2": 17}}, {"assignment": "rock of CH₃ on N", "at": "C111 C113", "share_percent": 60, "modes": 1, "harmonic_per_cm": {"r²SCAN+rVV10": 1267, "rev-vdW-DF2": 1227}, "normal_intensity_km_per_mol": {"r²SCAN+rVV10": 23, "rev-vdW-DF2": 26}}, {"assignment": "antisymmetric N–C stretch of CH₃ on N", "at": "C120 C122", "share_percent": 57, "modes": 1, "harmonic_per_cm": {"r²SCAN+rVV10": 1200, "rev-vdW-DF2": 1173}, "normal_intensity_km_per_mol": {"r²SCAN+rVV10": 39, "rev-vdW-DF2": 9.4}, "bond_Å": {"r²SCAN+rVV10": 1.453, "rev-vdW-DF2": 1.457}, "force_constant_eV_per_Å2": 20.9}, {"assignment": "bend of OH on Si", "at": "O96", "share_percent": 52, "mixed_with": "antisymmetric N–C stretch of CH₃ on N (20%)", "modes": 1, "harmonic_per_cm": {"r²SCAN+rVV10": 1196, "rev-vdW-DF2": 1215}}, {"assignment": "rock of CH₃ on N", "at": "C111 C113 C120 C122", "share_percent": 72, "modes": 2, "harmonic_per_cm": {"r²SCAN+rVV10": 1161, "rev-vdW-DF2": 1127}, "range_per_cm": [1161, 1178], "harmonic_with_D_per_cm": 924}, {"assignment": "antisymmetric Si–O stretch of O on two Si", "at": "O92", "share_percent": 42, "mixed_with": "rock of CH₃ on N (29%); antisymmetric N–C stretch of CH₃ on N (16%)", "modes": 1, "harmonic_per_cm": {"r²SCAN+rVV10": 1155, "rev-vdW-DF2": 1122}, "bond_Å": {"r²SCAN+rVV10": 1.613, "rev-vdW-DF2": 1.627}, "force_constant_eV_per_Å2": 26.3}, {"assignment": "antisymmetric N–C stretch of CH₃ on N", "at": "C111 C113", "share_percent": 37, "mixed_with": "antisymmetric Si–O stretch of O on two Si (34%)", "modes": 1, "harmonic_per_cm": {"r²SCAN+rVV10": 1143, "rev-vdW-DF2": 1105}, "bond_Å": {"r²SCAN+rVV10": 1.471, "rev-vdW-DF2": 1.478}, "force_constant_eV_per_Å2": 18.5}, {"assignment": "rock of CH₃ on N", "at": "C111 C113 C120 C122", "share_percent": 78, "mixed_with": "antisymmetric N–C stretch of CH₃ on N (15%)", "modes": 4, "harmonic_per_cm": {"r²SCAN+rVV10": 1086, "rev-vdW-DF2": 1054}, "range_per_cm": [1062, 1121], "harmonic_with_D_per_cm": 840}, {"assignment": "bend of OH on Si", "at": "O98", "share_percent": 63, "mixed_with": "Si–O stretch of OH on Si (21%)", "modes": 1, "harmonic_per_cm": {"r²SCAN+rVV10": 1071, "rev-vdW-DF2": 1056}, "harmonic_with_D_per_cm": 797}, {"assignment": "symmetric N–C stretch of CH₃ on N", "at": "C120 C122", "share_percent": 44, "mixed_with": "rock of CH₃ on N (28%); Si–N stretch of N on two C and Si (20%)", "modes": 1, "harmonic_per_cm": {"r²SCAN+rVV10": 1025, "rev-vdW-DF2": 1001}, "harmonic_with_D_per_cm": 861, "bond_Å": {"r²SCAN+rVV10": 1.452, "rev-vdW-DF2": 1.457}, "force_constant_eV_per_Å2": 20.9}, {"assignment": "Si–O stretch of OH on Si", "at": "O98 O100", "share_percent": 69, "mixed_with": "motion of the slab's own bonds (17%)", "modes": 2, "harmonic_per_cm": {"r²SCAN+rVV10": 1005, "rev-vdW-DF2": 980}, "range_per_cm": [982, 1005], "harmonic_with_D_per_cm": 1014, "bond_Å": {"r²SCAN+rVV10": 1.604, "rev-vdW-DF2": 1.617}, "force_constant_eV_per_Å2": 29.4}, {"assignment": "symmetric N–C stretch of CH₃ on N", "at": "C111 C113", "share_percent": 25, "mixed_with": "Si–O stretch of OH on Si (16%); Si–N stretch of N on two C and Si (16%)", "modes": 1, "harmonic_per_cm": {"r²SCAN+rVV10": 963}, "bond_Å": {"r²SCAN+rVV10": 1.471, "rev-vdW-DF2": 1.477}, "force_constant_eV_per_Å2": 18.5}, {"assignment": "bend of OH on Si", "at": "O100", "share_percent": 37, "mixed_with": "torsion of OH on Si (26%); symmetric N–C stretch of CH₃ on N (18%)", "modes": 1, "harmonic_per_cm": {"r²SCAN+rVV10": 951}}, {"assignment": "Si–O stretch of OH on Si", "at": "O96", "modes": 1, "harmonic_per_cm": {"r²SCAN+rVV10": 931, "rev-vdW-DF2": 902}, "harmonic_with_D_per_cm": 935, "bond_Å": {"r²SCAN+rVV10": 1.626, "rev-vdW-DF2": 1.638}, "force_constant_eV_per_Å2": 25.9}, {"assignment": "torsion of OH on Si", "at": "O100", "share_percent": 51, "mixed_with": "symmetric N–C stretch of CH₃ on N (30%)", "modes": 1, "harmonic_per_cm": {"r²SCAN+rVV10": 906, "rev-vdW-DF2": 905}}, {"assignment": "rock of CH₃ on Si", "at": "C107", "share_percent": 51, "modes": 2, "harmonic_per_cm": {"r²SCAN+rVV10": 801, "rev-vdW-DF2": 786}, "range_per_cm": [795, 829]}, {"assignment": "torsion of OH on Si", "at": "O98", "share_percent": 32, "mixed_with": "motion of the slab's own bonds (19%); rock of CH₃ on Si (16%)", "coupling_percent": 5, "modes": 1, "harmonic_per_cm": {"r²SCAN+rVV10": 789}}, {"assignment": "Si–C stretch of CH₃ on Si", "at": "C107", "share_percent": 61, "mixed_with": "skeletal bend at Si on C, two N and O (19%)", "modes": 1, "harmonic_per_cm": {"r²SCAN+rVV10": 769, "rev-vdW-DF2": 748}, "harmonic_with_D_per_cm": 715, "bond_Å": {"r²SCAN+rVV10": 1.85, "rev-vdW-DF2": 1.861}, "force_constant_eV_per_Å2": 15.9}, {"assignment": "skeletal bend at Si on C, two N and O", "at": "Si102", "share_percent": 38, "mixed_with": "skeletal bend at N on two C and Si (26%)", "modes": 2, "harmonic_per_cm": {"r²SCAN+rVV10": 434, "rev-vdW-DF2": 422}, "range_per_cm": [416, 435], "harmonic_with_D_per_cm": 394}], "strongest_left_out_for_their_coupling": ["symmetric Si–O stretch of O on two Si", "skeletal bend at N on two C and Si", "antisymmetric Si–N stretch of N on two C and Si"]}, "difference_spectrum": {"about": "r²SCAN+rVV10's harmonic spectrum of the moving groups alone, after the step less before, for a field along the normal, with Gaussian lines 20 cm⁻¹ wide at half height. These are its largest peaks above 1040 cm⁻¹ that come from the bands given, each as the km/mol of one line of the same height. A band that only shifts makes a loss beside a gain, though one of the two can be too low or too weak to be listed. Gases aren't included. Nor are any groups that were held, whose intensities can change by as much or more, as an adsorbate screens or turns them.", "peaks": [{"per_cm": 3861, "mostly": "O–H stretch of OH on Si"}, {"per_cm": 3604, "mostly": "O–H stretch of hydrogen-bonded OH on Si"}, {"per_cm": 3458, "mostly": "O–H stretch of hydrogen-bonded OH on Si"}, {"per_cm": 3109, "gain": 7.1, "mostly": "antisymmetric C–H stretch of CH₃ on N"}, {"per_cm": 3042, "gain": 24, "mostly": "C–H stretch of CH₃ on N"}, {"per_cm": 2976, "mostly": "symmetric C–H stretch of CH₃ on N"}, {"per_cm": 2836, "mostly": "O–H stretch of hydrogen-bonded OH on Si"}, {"per_cm": 1499, "gain": 6.6, "mostly": "antisymmetric deformation of CH₃ on N"}, {"per_cm": 1477, "gain": 10, "mostly": "antisymmetric deformation of CH₃ on N"}, {"per_cm": 1271, "gain": 32, "mostly": "rock of CH₃ on N"}, {"per_cm": 1199, "gain": 54, "mostly": "antisymmetric N–C stretch of CH₃ on N"}, {"per_cm": 1154, "mostly": "antisymmetric Si–O stretch of O on two Si"}]}, "notes": ["PBEsol gives no values after the step. It relaxed to another structure than r²SCAN+rVV10's, in which H101–N112 formed, and O100–H101 parted."], "run_times": ["r²SCAN+rVV10 relaxation in VASP, after a rough warm-up in PBEsol, 2 runs (101 to 123 atoms): 1,930 to 5,194 s each on 32 vCPUs (AMD EPYC).", "r²SCAN+rVV10 force constants and dipole derivatives by finite differences in VASP, after a rough warm-up in PBEsol, 19 runs (101 to 123 atoms): 888 to 7,794 s each on 32 vCPUs (AMD EPYC, Intel Xeon).", "rev-vdW-DF2 relaxation in VASP, after a rough warm-up in PBEsol, 2 runs (101 to 123 atoms): 1,492 to 3,007 s each on 16 vCPUs (AMD EPYC, Intel Xeon).", "rev-vdW-DF2 force constants and dipole derivatives by finite differences in VASP, after a rough warm-up in PBEsol, 14 runs (101 to 123 atoms): 645 to 4,829 s each on 16 vCPUs (AMD EPYC, Intel Xeon).", "PBEsol relaxation in VASP, after a rough warm-up in PBEsol, 2 runs (101 to 123 atoms): 990 to 2,521 s each on 16 vCPUs (AMD EPYC).", "PBEsol force constants and dipole derivatives by finite differences in VASP, after a rough warm-up in PBEsol, 14 runs (101 to 123 atoms): 440 to 3,513 s each on 16 vCPUs (AMD EPYC, Intel Xeon).", "PBEsol Born charges by perturbation theory in VASP, after a rough warm-up in PBEsol, 2 runs (101 to 123 atoms): 2,007 to 3,075 s each on 16 vCPUs (AMD EPYC).", "PBEsol forces in two fields along the normal in VASP, after a rough warm-up in PBEsol, 2 runs (101 to 123 atoms): 307 to 328 s each on 16 vCPUs (AMD EPYC, Intel Xeon)."]}